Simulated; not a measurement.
{"material": "amorphous Si₇₆Ba₁₄Al₁₀ oxynitride with 16% N", "nominal_atomic_percent": {"Al": 3.74, "Ba": 5.23, "N": 10.02, "O": 52.61, "Si": 28.4}, "how_its_cells_were_made": "The learned potential PET-MAD-S 1.6 cooled 6 melts of about 101 atoms (starting temperature 3800 to 4500 K) at 83 to 99 K/ps, with its pressure corrected to DFT's, to 45% of their starting temperature, and then to 300 K in a few ps. VASP, in r²SCAN+rVV10 without spin, then relaxed each glass's atoms and volume at 0 K. Springs kept the hot anions from pairing. So fast a quench leaves more disorder than a real glass has, and the composition may really crystallise or unmix.", "cell": "Number 4 of 6. One cell's values scatter about the glass's.", "atoms_in_the_cell": {"Al": 4, "Ba": 5, "N": 10, "O": 54, "Si": 29}, "structure": {"method": "A learned potential's quench, last relaxed in r²SCAN+rVV10 by our DFT code.", "cubic_cell_side_angstrom": 11.358, "positions_angstrom": {"Al": [[1.15, 3.74, 7.86], [4.05, 3.5, 5.52], [9.92, 6.9, 2.15], [9.68, 9.97, 8.84]], "Ba": [[9.25, 6.15, 5.65], [2.92, 8.7, 4.17], [7.71, 1.15, 5.57], [1.15, 7.72, 9.94], [6.98, 9.11, 2.93]], "N": [[9.83, 2.67, 2.17], [2.78, 6.38, 2.39], [3.02, 4.51, 4.41], [0.58, 0.81, 2.1], [0.62, 4.52, 2.85], [4.83, 2.32, 4.27], [7.09, 0.8, 10.76], [9.75, 7.8, 3.7], [6.23, 0.51, 7.9], [5.03, 5.12, 6.47]], "O": [[1.75, 0.09, 10.0], [0.71, 9.56, 3.19], [6.95, 7.03, 5.57], [9.87, 0.68, 0.3], [8.01, 10.29, 9.03], [7.2, 2.95, 3.23], [7.55, 7.82, 10.07], [4.76, 6.63, 4.15], [0.81, 10.94, 6.79], [3.21, 9.49, 11.18], [5.48, 2.99, 10.46], [5.49, 10.19, 10.03], [2.89, 0.46, 0.97], [0.17, 6.78, 1.37], [6.72, 4.25, 8.52], [3.98, 0.64, 6.09], [7.92, 0.78, 1.95], [2.75, 3.89, 7.12], [5.26, 10.08, 1.46], [2.94, 6.47, 7.81], [9.95, 10.25, 2.48], [8.14, 9.9, 0.44], [7.54, 3.71, 6.07], [1.1, 1.88, 8.16], [4.2, 4.68, 9.13], [5.05, 4.52, 2.64], [7.63, 3.05, 0.64], [2.41, 2.7, 10.28], [5.13, 2.73, 6.93], [9.37, 5.3, 2.66], [4.51, 7.88, 6.37], [3.67, 1.23, 8.58], [1.09, 2.64, 4.78], [10.5, 9.01, 7.61], [5.67, 11.0, 4.32], [10.55, 1.66, 6.34], [2.95, 8.93, 8.49], [0.79, 4.47, 9.38], [10.35, 0.23, 8.6], [0.82, 10.0, 0.59], [0.99, 8.43, 5.74], [6.14, 5.65, 10.62], [11.32, 4.13, 6.7], [10.31, 10.07, 5.19], [2.48, 2.64, 2.51], [0.15, 2.78, 0.09], [8.84, 7.51, 0.94], [5.25, 7.36, 8.77], [5.42, 2.08, 1.52], [10.0, 8.88, 10.22], [3.06, 0.29, 3.6], [1.72, 4.94, 0.36], [10.01, 3.63, 4.56], [5.25, 7.93, 0.0]], "Si": [[3.91, 7.86, 7.92], [1.83, 3.62, 3.66], [8.29, 0.15, 0.46], [0.04, 9.52, 6.36], [2.2, 10.71, 0.02], [2.3, 1.43, 9.31], [10.48, 9.25, 3.77], [6.67, 11.14, 9.35], [8.66, 8.5, 11.07], [5.67, 4.4, 9.75], [2.29, 1.06, 2.35], [5.55, 2.98, 2.89], [1.36, 5.75, 1.78], [6.31, 3.97, 6.99], [4.87, 9.53, 0.04], [3.73, 5.09, 7.67], [10.82, 1.74, 1.13], [11.34, 0.76, 7.49], [5.43, 6.69, 5.65], [6.06, 7.22, 10.18], [1.25, 3.75, 10.77], [4.8, 1.11, 7.43], [8.17, 2.42, 2.04], [11.09, 3.01, 5.58], [6.34, 2.14, 0.15], [0.13, 10.52, 1.98], [10.33, 4.08, 2.98], [4.46, 0.66, 4.49], [3.87, 5.51, 3.28]]}}, "density": {"method": "The volume that VASP's r²SCAN+rVV10 gave after the learned potential's quench.", "known_error": "It was 4% from the measured density (root mean square) in 45 oxide glasses and dense films.", "g_per_cm3": 2.96}, "thermal_conductivity": {"method": "Calculated by the harmonic theory of Allen and Feldman, in r²SCAN+rVV10 without spin, by our plane-wave PAW DFT code. That relaxed the cell's atoms again at its volume, to 0.003 eV/Å, and found its force constants by perturbation theory, at 500 eV and Γ. They were interpolated to 4×4×4 wavevectors, with the long-ranged forces of the Born charges. A mode's diffusivity sums its couplings to the others by the heat flux, and we gave that sum's delta function a Gaussian's standard deviation of 1.4 meV, which is four spacings of the lower half of the modes. The modes have Bose–Einstein statistics, and the structure is frozen at every temperature. Anharmonicity, the long free paths of sound waves, any electrons' heat and a film's interfaces are left out.", "known_error": "It usually reads low, and it failed its check on films. For about 55 bulk oxide glasses at room temperature, it gave a median 0.8 of the measured value, and 0.65 to 1.1 for eight in ten. About a quarter of those were measured as diffusivities, which we multiplied by our own heat capacities. For 19 oxide and nitride films the median was 0.8 too, but that range was 0.5 to 1.6, and it predicted the changes between one laboratory's films no better than assuming none. In–Zn and In–Ga–Zn oxides read 0.45 to 0.75, and no oxide of Hf or Zr could be checked. Other temperatures are nearly unchecked, and the cold values can be much lower still, as Si₃N₄'s was at 100 K.", "cautions": ["Some of these results are doubtful; see the notes after them."], "at_300_k_w_per_m_k": 0.725, "along_x_y_and_z_at_300_k_w_per_m_k": [0.653, 0.626, 0.897], "by_temperature_w_per_m_k": {"100 K": 0.349, "150 K": 0.492, "200 K": 0.594, "250 K": 0.669, "300 K": 0.725, "400 K": 0.804, "500 K": 0.853, "600 K": 0.886}, "notes_on_the_results": {"cautions": ["In this cell, some interpolated modes away from Γ are imaginary, and are left out."]}}, "dielectric_response": {"method": "Perturbation theory in r²SCAN+rVV10 by our DFT code, on a shifted 2×2×2 mesh, with the ions' part from the harmonic modes at Γ. One soft mode can dominate that part in a cell.", "known_error": "These weren't themselves checked against measurements. In 356 oxide cells both constants were a median 2% above those of a method in VASP, whose static constant erred by about 25% against measured oxides. That one was 1.6 to 1.8 times too high for five of nine films with much La or Zr, and only 0.4 to 0.6 of the four highest measured constants, those of Nb₂O₅, SrTa₂O₆, LaLuO₃ and a bismuth borate.", "electronic_dielectric_constant": 2.59, "static_dielectric_constant": 7.75, "mean_born_charges_e": {"Al": 2.63, "Ba": 2.62, "N": -2.06, "O": -1.72, "Si": 3.09}}, "run_times": ["r²SCAN+rVV10 relaxation, perturbation theory with a field and Allen–Feldman sums in our DFT code (102 atoms): 466 s on 16 vCPUs (AMD EPYC)."]}